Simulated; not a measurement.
{"formula": "W3Mo", "space_group": "Immm", "property": "vacancy", "of": {"defect": "W vacancy", "site": ["W", "2a", 0, 0, 0], "charge": 0}, "method": {"name": "r²SCAN supercell, relaxed in a fixed cell", "program": "dft", "known_error": "In 25 pure metals the vacancy's energy was 0.3 eV from the measured one on average and up to 1.1 eV off; no alloy or metallic compound was checked, and of magnetic compounds only two oxides, whose O vacancies were 0.3 and 0.9 eV too high."}, "notes": ["It is in a supercell of 48 atoms that repeats every 9.5 Å.", "In the compound the chemical potential of W is at most its element's, and wherever it is lower, the vacancy costs less by as much.", "An element's sites are numbered in the order in which the structure lists them.", "The values leave out spin–orbit coupling."], "structure": {"cell": {"a": 3.164, "b": 4.476, "c": 8.95}, "sites": [["W", "2a", 0, 0, 0], ["W", "4j", 0.5, 0, 0.2501], ["Mo", "2c", 0.5, 0.5, 0]], "relaxed_in": "r²SCAN", "starting_structure": "a calculated one from the Alexandria database"}, "values": {"formation_energy_with_its_atom_put_in_its_element_eV": 3.43, "the_same_with_no_atom_moved_eV": 3.51, "element_as": "bcc W (space group Im-3m)", "change_of_net_moment_muB": 0.0}, "ground_state": {"method": "r²SCAN", "program": "dft", "energy_above_hull_meV_per_atom": 2, "magnetic_order": "none"}, "notes_on_the_results": {"notes": ["Of the sites that DFT relaxed, the cheapest is W1.", "Relaxing moves the nearest atoms: 10 W by 0.02 Å inwards; 4 Mo by 0.01 Å inwards.", "A learned potential (PET-OMat) gave DFT its first guesses, and found no other low minimum by pushing the atoms around this vacancy. Also relaxed: W2, 0.11 eV higher (its largest move is W's 0.03 Å)."]}, "run_times": {"this_property": ["The learned potential PET-OMat, relaxations of a supercell with a vacancy (47 atoms, 2 defect positions): 63 s on 16 vCPUs (AMD EPYC).", "r²SCAN relaxation in a fixed cell, 3 runs (3×3×3 k-mesh): from 42 s (47 atoms, 5 steps) to 2.1 min (47 atoms, 4 steps) on 16 vCPUs (Intel Xeon), summing to 3.6 min.", "r²SCAN single point, 8 runs (47 atoms): from 22 s (3×3×3 k-mesh) to 6.6 min (180 k-points) on 16 vCPUs (Intel Xeon), summing to 18 min.", "r²SCAN single point, 2 runs (4 atoms): 14 s (324 k-points) and 66 s (2,160 k-points) on 4 vCPUs (Intel Xeon).", "Together these used 6.1 vCPU-hours.", "Its runs, timed or not, include those on the perfect crystal, but not any shared ones behind its element's energy."]}}